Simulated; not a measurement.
{"formula": "LaSn4", "space_group": "Imma", "property": "orbital make-up of the electronic states", "method": {"name": "r²SCAN, with Löwdin's projections of the states", "program": "our DFT code", "known_error": "In our tests on 61 crystals, our DFT code and VASP agreed within 0.05 eV on a centre and 1 point on a share nine times in ten, but another choice of orbitals often changes a share by 10 to 60% of itself, and typically moves a centre by 0.1 eV, or by 0.3 for an early metal's d and 0.7 for a metal's p."}, "notes": ["Our DFT code projects the states on free atoms' orbitals, made orthogonal by Löwdin's method, and our own script averages over energy, so counts and shares are approximate.", "A shell's centre is the mean energy of the middle 80% of its filled states, over all its element's atoms, and its marks are the means around their 10% and 90% points. Its count includes its share of the bonds, so a formally empty shell has one too.", "Energies are from the Fermi level, and states are counted down to −12 eV, or −17 for La 5d, Sn 5s and Sn 5p. A shell may have gaps between its marks, so its centre is a mean and needn't be a level. Weight in a distant band can pull a mark far out, and the centre too.", "Densities of states are of both spins, and are converged to about 5%, except beside narrow peaks and in dips. Those at the Fermi level are averaged over about 0.1 eV, so beside a steep edge they take in its tail.", "The rest of the states lies in shells that aren't named, such as most elements' outer s, or in no orbital, as between the atoms. Most metals' empty p shells aren't projected on, so their neighbours' counts and shares take in part of that weight.", "The d shell of La is wide enough to take in part of the neighbours' states, so its weight in the filled states and at the Fermi level can be too high.", "The f shell of La is empty in the free atom, so its count is mixed in from other states, and its weight in the filled states and at the Fermi level depends much on the projection.", "These states are calculated without spin–orbit coupling, which would split Sn 5p.", "The remaining notes are on the crystal's structure and ground state.", "r²SCAN puts grey tin, the reference for Sn, about 0.1 eV per atom too far below white tin, the metal (against the real difference in Mehl et al., arXiv:2010.07168). So a metal's formation energy can be about 0.1 eV too high for each Sn atom, as our fit to measured intermetallics also finds, with a wide scatter. That changes its energy above the hull only where elemental Sn is a competing phase."], "structure": {"cell": {"a": 4.684, "b": 6.706, "c": 17.889}, "sites": [["La", "4e", 0, 0.25, 0.4006], ["Sn", "4a", 0, 0, 0], ["Sn", "4e", 0, 0.25, 0.5944], ["Sn", "8h", 0, 0.0281, 0.8065]], "relaxed_in": "r²SCAN", "starting_structure": "a calculated one from the Alexandria database"}, "values": {"filled_shells": {"La 5d": {"electrons_per_atom": 2.3, "centre_eV": -2.65, "lower_mark_eV": -7.3, "upper_mark_eV": -0.5}, "La 4f": {"electrons_per_atom": 0.2, "centre_eV": -1.24, "lower_mark_eV": -4.5, "upper_mark_eV": -0.1}, "Sn 5s": {"electrons_per_atom": 1.5, "centre_eV": -6.95, "lower_mark_eV": -9.7, "upper_mark_eV": -2.6}, "Sn 5p": {"electrons_per_atom": 2.4, "centre_eV": -2.82, "lower_mark_eV": -7.6, "upper_mark_eV": -0.6}}, "states_at_the_fermi_level_per_eV_per_atom": 0.41, "mean_states_per_eV_per_atom_in_ranges_from_the_fermi_level": {"−1.5 to 0 eV": 0.54, "−0.3 to 0 eV": 0.49, "0 to 0.3 eV": 0.48, "0 to 1.5 eV": 0.6}, "shares_at_the_fermi_level_percent": {"Sn 5p": 60, "La 5d": 20, "Sn 5s": 10, "La 4f": 7, "the rest": 4}, "states_at_the_fermi_level_per_eV_per_atom_of_its_element": {"La 5d": 0.41, "La 4f": 0.14, "Sn 5s": 0.051, "Sn 5p": 0.31}}, "ground_state": {"method": "r²SCAN", "program": "our DFT code", "energy_above_hull_meV_per_atom": 61, "magnetic_order": "none"}, "notes_on_the_results": {"notes": ["Within 1.5 eV of the Fermi level the density of states, per eV and atom and averaged over about 0.1 eV, is highest (0.77) at +1.45 eV. Within 1.5 eV of the Fermi level it is lowest (0.41) at the Fermi level."]}, "run_times": {"this_property": ["Our DFT code, r²SCAN single point with density of states (10 atoms, 8×8×8 k-mesh, 15×15×15 k-mesh for the density of states): 65 s on 16 vCPUs (AMD EPYC)."]}}